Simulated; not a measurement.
{"title": "A matched pair for the selective deposition of Al₂O₃: AlCl₃, with no inhibitor, on W(110) and on Si₃N₄", "precursor": "AlCl₃ [aluminium trichloride]", "series": ["Selective deposition: each precursor, with no inhibitor, on two surfaces. The first is bare W(110), and the second is amorphous Si₃N₄ with 4.3 NH₂ and 4.3 NH per nm²"], "method": "Plane-wave PAW DFT, on periodic slabs. Learned potentials quenched any glass and proposed the poses and paths, and r²SCAN+rVV10 refined the lowest, so it gives the structures, bond lengths and charges. The other functionals' energies are single points on those structures, with hybrids only where the slab has a gap. A lower pose or path may exist, and only a few sorts of first reaction were searched.", "known_errors": "Such calculations failed our test of whether they predict a measured selectivity. A kinetic rule, which we fixed beforehand, turned their energies into a call of growth on one surface, on the other, or with no selectivity. It was right for 22 of 50 published cases (44%), where always saying “no selectivity” is right for 25. Of the 25 selective cases it got 6 and had 3 backwards, and it called 9 of the other 25 selective. Where all the functionals agreed it was right for 19 of 38. On 24 further cases it got 11, as does that same guess. This tests the slabs, the energies and that rule together, and says nothing of any one energy's accuracy. The simpler comparisons of rates that are given here weren't tested themselves, and neither they nor the methods' agreement should be read as a forecast of whether or where a film grows. Each surface is one small, ideal patch, which is taken to stay as it is. A rate is that of the most reactive site that was found, however scarce, so a face with few such sites can seem as reactive as one with many. Steps, grain boundaries, dirt, later reactions, the precursor's decomposition in the gas and the growth of nuclei are left out, so a ratio of first steps' rates isn't a film's selectivity. This method's transition states missed our check against measurements: r²SCAN+rVV10 put 18 of 19, mostly of small molecules on silicon and metals, lower against the gas than experiments do, and was off by 0.38 eV on average (76% of their mean size, or 3.7 decades in a rate at 250 °C), and rev-vdW-DF2 by 0.30 eV (59%). A second check judged r²SCAN+rVV10's mean errors by pass marks that we fixed beforehand. Its measurements are mostly of small molecules, and its desorptions mostly of weakly bound ones, near 200 K. The 55 free-energy barriers to desorption from metals were 22% off, mostly too high, which passes, but is no better than guessing one value for all (rev-vdW-DF2 was 30% off, mostly too low, and misses). Without Au and Ag r²SCAN+rVV10's error is 32%, which would miss. The 31 on bare oxides and graphite were 18% off, which passes (rev-vdW-DF2 was 29% off, and misses). The 20 prefactors of desorption were 1.5 decades off, mostly too high, which only just passes, but is no better than guessing one value for all. The 16 free-energy barriers to a first reaction on metals were 26% off, mostly too low, which misses (rev-vdW-DF2 was 26% off, mostly too low, and misses). The 14 free-energy barriers to a layer's decomposition on metals were 51% off, mostly too high, which misses, and is no better than guessing one value for all (rev-vdW-DF2 was 50% off, and misses). The worst was four times too high, in a perfect layer that left its fragments no free site, and 3 more layers gave no value. The 10 chances that a precursor reacts at a collision were 4.2 decades off, too high in 8, which misses, and is no better than guessing one value for all (rev-vdW-DF2 was 4.0 decades off, too high in 8, and misses). About half of those references are our estimates from the dose that saturates a face, whereas the calculation is for its best site. The 12 chances that H₂ or CH₄ reacts at a collision with a metal were 1.6 decades off, too high in 12, which passes (rev-vdW-DF2 was 1.0 decades off, too high in 10, and passes). The 43 full layers' densities were 27% off, which misses. On metals the outcome was right for 42 of 43 molecules that react on heating, and 18 of 27 that leave whole, which misses. Another 5 of its slowest cases hadn't ended. No rate was checked for a precursor of Mo, Ru or Hf, on a native oxide, or for any precursor on a layer. The Si₃N₄ slab isn't in its lowest form. The values here count from the slab as it was prepared, unless they say otherwise.", "definitions": "Energies are electronic ones, in eV, with no zero-point term. A binding energy, a top and a reaction energy count from the surface and the molecule apart, and are negative where they lie lower. A reaction's top is its highest saddle, or what stands in for one, and its products may lie higher still. Its barrier is that top above the whole molecule's bound state, as it's given. No barrier was searched between that state and the gas or a path's start, so the desorption barrier is taken as the binding's size. A reaction's values are those of the site where its path was followed, and its product may lie lower at another. A table of the fastest reaction's rates takes each method's own fastest at each temperature. A star marks what is bound to the surface, and ·H a molecule or ligand that has taken up a hydrogen.", "rates": {"about": "Rates are by transition-state theory, from each named method's energies on r²SCAN+rVV10's structures, with a value for each temperature. The spread is the range of the methods' logarithms. rev-vdW-DF2 and optB88-vdW are close kin, so their agreement shows little. Gases are ideal, with their translation, rigid rotation, symmetry number and spin. Calculated vibrations are r²SCAN+rVV10's harmonic ones, of the whole molecule and of the surface's light atoms that it engages. A small imaginary one counts as real, and any under 50 cm⁻¹ is raised to that. Every site is taken to cover 0.2 nm², to match the calculated one, to ignore its neighbours and to trap each molecule that strikes it while it's empty. Desorption follows from that by detailed balance. “At once” marks a constant over kT/h, about 10¹³ s⁻¹, where this theory fails and no spread is given. A reaction's rate is how fast an unreacted site is converted for good, if that were its only reaction. A product can fall back until its by-product leaves, or until a further step uses it up, which is assumed to take a second. Only the time that a site spends unreacted is counted, so a rate can exceed that step's. A reaction with no barrier, whose product lies below the bound molecule, is taken straight from the gas, with no wait as that molecule, so its rate is an upper limit. The rate includes the wait for a molecule, so it can't exceed the collisions, and methods that all reach that limit may still differ on the barrier. Tunnelling, other conformers and a weakly bound molecule's free gliding are left out, so the spread isn't the whole error. These are single steps on an ideal face, and not rates of growth.", "celsius": [150, 250, 350], "pressures_Pa": {"precursor": 10}}, "surfaces": {"W(110)": {"is": "bare W(110)", "work_function_eV": {"r²SCAN+rVV10": 4.99}}, "Si₃N₄": {"is": "amorphous Si₃N₄ with 4.3 NH₂ and 4.3 NH per nm²", "note": "This is one patch of 1.2 nm² of one glass, whose sites differ from each other and from other patches'. Its top has tetrahedra that share an edge, which may be unusually reactive.", "slab's_band_edges_from_the_vacuum_eV": {"r²SCAN+rVV10": {"highest_filled": -4.53, "lowest_empty": -0.76}, "HSE06-D3(BJ)": {"highest_filled": -5.15, "lowest_empty": -0.75}}}}, "precursor_on_the_clean_surfaces": {"W(110)": {"cell": "1.13 nm², 64 atoms before the gas, 3×3 k-points and 510 eV", "whole_molecule": {"held_by": "3 bonds between its Al and the face's W and 2 bonds between its Cl and the face's W", "shortest_distances_Å": {"its Al to the face's W": 2.7, "its Cl to the face's W": 2.57}, "its_most_stretched_bond": "Al–Cl, by 10%", "bader_charge_of_the_bound_molecule_e": -0.32, "binding_energy_eV": {"r²SCAN+rVV10": -2.72, "rev-vdW-DF2": -2.43, "optB88-vdW": -2.4, "spread": "0.32 eV (12%)"}, "vibrations": "calculated", "desorption": {"log10_prefactor_per_second_at_250_C": 16.5, "log10_rate_constant_per_second": {"r²SCAN+rVV10": [-14.6, -8.7, -4.7], "rev-vdW-DF2": [-11.2, -5.9, -2.3], "optB88-vdW": [-10.8, -5.6, -2.1], "spread": [3.8, 3.1, 2.6]}}}, "fastest_reaction_by_r²SCAN+rVV10_at_250_C": {"equation": "AlCl₃ → AlCl₂* + Cl*", "doubts": ["Some of these results are doubtful; see the notes after them."], "sort": "scission of its Al–Cl bond", "bader_charge_of_the_gas's_atoms_at_its_end_e": -0.61, "reaction_energy_eV": {"r²SCAN+rVV10": -3.17, "rev-vdW-DF2": -2.81, "optB88-vdW": -2.68, "spread": "0.49 eV (15%)"}, "vibrations": "calculated", "notes_on_the_results": {"doubts": ["No barrier was found on the path to its product, so its rate is an upper limit.", "Its reaction energy is that of a lower form of the product, to which no way was calculated."]}}, "log10_rate_of_the_fastest_reaction_per_site_per_second": {"r²SCAN+rVV10": [4.3, 4.3, 4.3], "rev-vdW-DF2": [4.3, 4.3, 4.3], "optB88-vdW": [4.3, 4.3, 4.3], "spread": [0.0, 0.0, 0.0]}}, "Si₃N₄": {"cell": "1.16 nm², 105 atoms before the gas, 1×1 k-points and 510 eV", "whole_molecule": {"held_by": "1 bond between its Al and the face's N and 2 hydrogen bonds between its Cl and the face's H", "shortest_distances_Å": {"its Al to the face's N": 1.91, "its Cl to the face's H": 2.43}, "its_most_stretched_bond": "Al–Cl, by 4%", "bader_charge_of_the_bound_molecule_e": -0.03, "binding_energy_eV": {"r²SCAN+rVV10": -2.53, "rev-vdW-DF2": -2.34, "optB88-vdW": -2.5, "HSE06-D3(BJ)": -2.74, "ωB97M-V": -2.56, "spread": "0.40 eV (16%)"}, "vibrations": "calculated", "desorption": {"log10_prefactor_per_second_at_250_C": 17.0, "log10_rate_constant_per_second": {"r²SCAN+rVV10": [-11.7, -6.2, -2.5], "rev-vdW-DF2": [-9.4, -4.4, -0.9], "optB88-vdW": [-11.3, -5.9, -2.2], "HSE06-D3(BJ)": [-14.2, -8.2, -4.2], "ωB97M-V": [-12.1, -6.5, -2.7], "spread": [4.8, 3.8, 3.3]}}}, "fastest_reaction_by_r²SCAN+rVV10_at_250_C": {"equation": "N–H* + AlCl₃ → N–AlCl₂* + HCl", "sort": "exchange of its Cl with the face's N–H", "lengths_at_its_top_Å": {"N–H, parting": 3.33, "Al–Cl, parting": 3.19, "Al–N, forming": 1.76}, "barrier_eV": {"r²SCAN+rVV10": 1.1, "rev-vdW-DF2": 1.0, "optB88-vdW": 1.03, "HSE06-D3(BJ)": 1.12, "ωB97M-V": 1.11, "spread": "0.12 eV (11%)"}, "top_eV": {"r²SCAN+rVV10": -1.43, "rev-vdW-DF2": -1.34, "optB88-vdW": -1.46, "HSE06-D3(BJ)": -1.62, "ωB97M-V": -1.45, "spread": "0.28 eV (20%)"}, "reaction_energy_with_the_by_product_in_the_gas_eV": {"r²SCAN+rVV10": -0.98, "rev-vdW-DF2": -0.93, "optB88-vdW": -0.98, "HSE06-D3(BJ)": -1.18, "ωB97M-V": -1.04, "spread": "0.25 eV (26%)"}, "desorption_barrier_of_the_by_product_eV": {"r²SCAN+rVV10": 0.95, "rev-vdW-DF2": 0.91, "optB88-vdW": 0.94, "HSE06-D3(BJ)": 0.99, "ωB97M-V": 0.81, "spread": "0.18 eV (19%)"}, "vibrations": "calculated", "log10_prefactor_per_second_at_250_C": 12.4, "notes_on_the_results": {"doubts": ["At its path's end the HCl has given its proton to another atom, so its desorption energy includes its forming again."]}}, "log10_rate_of_the_fastest_reaction_per_site_per_second": {"r²SCAN+rVV10": [-1.7, 1.3, 3.2], "rev-vdW-DF2": [-0.1, 2.5, 3.9], "optB88-vdW": [-1.2, 1.8, 3.6], "HSE06-D3(BJ)": [-1.7, 1.2, 3.1], "ωB97M-V": [-1.4, 1.4, 3.2], "spread": [1.6, 1.3, 0.8]}}}, "comparison": {"about": "These are calculated steps on ideal slabs, and no forecast of whether or where a film grows, even where the methods agree. A rule that we built on such steps called 22 of 50 published cases of selective deposition rightly (44%), where always saying “no selectivity” gets 25. What follows comes from the same states as the rates above. The precursor's uptake is how often an empty site gains it for at least a second. Where the bound molecule stays that long, every collision is assumed to count, less any that a calculated saddle before that state turns back. Otherwise it's the collisions times the chance of its likeliest reaction that leaves its central atom there. It has a range where a product can fall back or carry that atom off, or where the whole molecule, if it ignored its neighbours, would fill most sites but leaves within a second, as the further step that uses that state up takes a second or no time. Where r²SCAN+rVV10 has a by-product leave within that second, its calculated exit is the further step, and gives no range.", "log10_of_the_precursor's_uptake_on_W(110)_over_that_on_Si₃N₄": {"r²SCAN+rVV10": [0.0, 0.0, 0.0], "rev-vdW-DF2": [0.0, 0.0, 0.0], "optB88-vdW": [0.0, 0.0, 0.0], "spread": [0.0, 0.0, 0.0]}, "at_250_C": "By r²SCAN+rVV10, on W(110) the precursor binds by 2.7 eV and stays, and is assumed to be taken up at every collision, which is an upper limit, as any barrier on its way in is left out. On Si₃N₄ the precursor binds by 2.5 eV and stays, and is assumed to be taken up at every collision, which is an upper limit, as any barrier on its way in is left out. Its calculated uptake is within tenfold on the two by all 3 methods. It's over 1 s⁻¹ on both by all 3 methods."}, "run_times": {"about": "Measured hours of all the calculations that this pair draws on, most of which other records share. A card is a GPU.", "programs": ["dft", "dft", "PET-MAD-S 1.6.0", "simple-dftd3 1.7"], "r²SCAN+rVV10": {"core_hours": 134.52}, "rev-vdW-DF2": {"core_hours": 12.98}, "optB88-vdW": {"core_hours": 9.3}, "HSE06-D3(BJ)": {"core_hours": 3.88}, "ωB97M-V": {"core_hours": 15.3, "card_hours": 0.01}, "searches, and other runs": {"core_hours": 46.5, "card_hours": 0.04}}}